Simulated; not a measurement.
{"material": "amorphous SiO₂/largely crystalline HfO₂ with an oxide layer of 75% Sn and 25% Ce", "family": "dipole layers between amorphous silica and largely crystalline hafnia", "design": {"dopant": "Sn", "codopant": "Ce", "share": 25}, "added_cations_1e14_per_cm2": {"Ce": 1.81, "Sn": 5.44}, "method": "Learned potentials made this structure. NEP89 quenched the two films, and PET-MAD relaxed them, and then, with every mass set to 25 u, melted the middle of the stack at 5000 K, held it at 3200 K for 4.5 ps, cooled it to 1400 K in 9 ps and then to 100 K, and relaxed it. r²SCAN at 500 eV (PAW, Γ point, dipole correction) then relaxed it for up to 12 steps, towards 0.12 eV/Å. Atoms tagged 0 stayed where the potentials put them, and those tagged 2 moved as one body. The undoped stacks' and crystalline oxides' values were calculated beforehand in the DFT code, with the same PAW files. A threshold shift is the vacuum step of a blank, which is the same stack with a layer of HfO₂, less this stack's.", "check_against_measurements": "This method missed its check: for six elements, differences between mean shifts were 0.32 V off, where 0.25 was allowed and predicting no change gives 0.44. That supports a large change's direction, and not its size. The other quantities are unchecked. No measured shift was compared for Ce. No measured shift was compared for Sn.", "limits": "There is no silicon channel, gate metal or fixed charge, and the layer was put at the interface by hand. The potentials have no explicit long-range electrostatics. PET-MAD's energies favour large dipoles more than r²SCAN's do, so it probably exaggerates differences between layers. The slab's free faces can set its gap. The melt's height is fixed by an assumed volume for each oxide, which the added thickness mostly repeats.", "note": "This is one small glass. Its step scatters from glass to glass by 0.6 to 1.2 V, depending on the layer, so only the mean of many is a prediction. A state's shares are as the DFT code divides it among the atoms, and another division would give other shares.", "zero_of_the_shifts": "The blank only adds HfO₂ to HfO₂, which should shift nothing, yet its vacuum step lies 0.26 ± 0.05 V from that of the stack with no layer, for an unknown cause. So the zero of these shifts is unsure by about that much, and those from the blank were mostly more negative than the measured ones. This layer's mean shift is negative from the blank and positive from the stack with no layer, so the calculation doesn't show which way it moves a threshold.", "threshold_shift_of_all_cells_V": {"mean": -0.17, "standard_error": 0.061, "cells": 120, "mean_from_the_stack_with_no_layer": 0.108}, "r2SCAN": {"vacuum_step_hafnia_less_silica_eV": -2.154, "slab_gap_eV": 1.533, "highest_filled_state_shares": {"O": 0.96, "Si": 0.02, "Hf": 0.01, "Ce": 0.0, "Sn": 0.01}, "lowest_empty_state_shares": {"O": 0.04, "Si": 0.0, "Hf": 0.0, "Ce": 0.95, "Sn": 0.0}, "threshold_shift_V": 0.377, "largest_force_left_eV_per_angstrom": 0.101, "dopants": {"Ce": {"effective_coordination_number": 5.83, "oxygen_bond_angstrom": 2.277, "share_of_its_oxygens_on_Si": 0.17, "share_of_its_oxygens_on_Hf": 0.75}, "Sn": {"effective_coordination_number": 5.31, "oxygen_bond_angstrom": 2.045, "share_of_its_oxygens_on_Si": 0.32, "share_of_its_oxygens_on_Hf": 0.56}}, "Si_O_Si_bridges": 41, "oxygens_on_one_Si": 14, "O_O_bonds": 0}, "structure_from_the_learned_potentials": {"cell_angstrom": [10.5, 10.5, 30.0], "elements": "O O Si O Si Si Si O O O O Si O O O O O O O Si O Si O Si O Si Si O O Si O Si O O O O O Si O O Si O Si Si O O Si O O O O Si Si O O O Si O Si O O O O O O O O Si O Si Si O O O O O Hf O O Hf Hf Hf O O Hf O O O O O Hf O O Hf Hf Hf Hf O O O O O Hf O Hf O O O Hf O O O O O O O Hf Hf Hf Hf Hf O Hf Hf O O O O O O Hf O O Hf O O O Hf O O Hf O O O O O O Ce Sn O Sn O Sn O O O O O Ce O O O Sn Sn Sn O O O", "tags": "101011100100100101101010100100100100001110111010000001001110011101100010112121111111211222211212121111211221211222221111112121111111211112211111111111111111111111111111", "positions_angstrom": [[3.429, 1.156, 10.029], [4.858, 1.587, 7.753], [4.934, 6.813, 9.636], [4.294, 5.002, 6.831], [10.114, 3.942, 12.466], [2.005, 5.322, 13.707], [4.824, 9.575, 13.585], [9.667, 4.363, 6.236], [8.791, 8.791, 8.379], [4.817, 3.166, 11.578], [9.619, 6.216, 7.899], [8.195, 3.984, 6.856], [4.402, 5.73, 10.704], [8.882, 0.385, 5.284], [7.023, 5.058, 6.5], [8.221, 9.732, 13.986], [2.601, 3.229, 6.02], [2.959, 3.051, 18.621], [7.396, 2.688, 10.446], [2.325, 1.642, 6.121], [8.347, 8.122, 18.059], [7.65, 1.052, 6.13], [6.104, 5.167, 12.631], [9.894, 7.629, 8.635], [7.838, 8.303, 10.975], [5.708, 5.776, 7.088], [1.197, 8.036, 6.36], [1.617, 0.158, 15.539], [0.794, 8.129, 7.957], [0.125, 5.529, 6.805], [5.424, 8.152, 10.379], [8.999, 10.402, 8.385], [2.305, 1.253, 7.724], [6.472, 2.925, 14.909], [0.942, 1.291, 5.378], [7.701, 0.554, 7.682], [5.988, 5.991, 8.676], [3.509, 1.893, 8.63], [6.505, 0.098, 10.956], [8.467, 6.588, 12.702], [7.562, 5.344, 13.309], [0.524, 9.231, 5.507], [6.426, 8.977, 11.311], [4.666, 4.73, 11.972], [8.622, 4.117, 13.183], [8.339, 3.732, 8.453], [9.703, 9.942, 14.546], [3.242, 3.494, 8.64], [4.696, 9.592, 7.196], [5.389, 7.23, 6.426], [7.774, 2.646, 6.077], [4.857, 0.524, 6.495], [4.173, 8.086, 7.104], [7.934, 5.498, 10.452], [3.883, 7.493, 8.598], [3.593, 0.827, 5.512], [8.36, 3.954, 10.053], [3.859, 10.026, 12.365], [8.585, 6.88, 11.09], [1.544, 5.079, 7.465], [6.196, 0.616, 5.597], [9.785, 3.796, 10.857], [5.452, 0.542, 14.12], [9.933, 7.223, 10.228], [0.556, 6.672, 5.739], [8.93, 0.517, 9.91], [3.369, 4.927, 12.912], [10.387, 0.167, 5.864], [2.803, 8.039, 6.243], [2.924, 4.26, 7.235], [7.789, 1.172, 10.913], [10.269, 0.291, 7.475], [5.059, 2.671, 21.448], [8.403, 1.117, 21.969], [6.142, 4.516, 22.892], [4.836, 4.509, 19.845], [1.867, 6.262, 23.869], [5.1, 6.379, 21.416], [1.436, 5.089, 17.64], [1.659, 7.07, 18.201], [4.971, 2.518, 19.265], [4.901, 7.401, 16.418], [0.322, 8.987, 13.916], [8.594, 7.837, 21.863], [9.552, 1.014, 23.646], [4.613, 5.374, 15.761], [3.633, 0.974, 20.03], [6.14, 1.016, 22.899], [8.338, 2.763, 23.993], [3.196, 8.014, 23.83], [7.03, 6.268, 22.274], [6.257, 6.103, 17.561], [9.61, 9.522, 16.155], [1.867, 9.76, 23.872], [3.975, 8.068, 21.967], [7.03, 2.765, 22.274], [1.766, 1.965, 19.912], [8.336, 6.258, 23.989], [7.268, 6.26, 20.159], [0.499, 2.512, 16.651], [1.753, 0.337, 18.44], [0.736, 7.62, 16.552], [9.554, 4.514, 23.634], [5.303, 8.404, 18.302], [1.469, 2.157, 14.643], [3.192, 1.012, 23.82], [0.115, 2.756, 22.93], [6.617, 8.307, 16.001], [7.03, 9.766, 22.277], [8.553, 4.602, 21.854], [2.754, 6.198, 22.034], [8.335, 9.76, 23.999], [0.114, 6.261, 22.933], [0.114, 9.76, 22.942], [6.139, 8.016, 22.901], [0.827, 4.509, 24.706], [4.15, 4.582, 21.985], [4.177, 0.877, 22.079], [0.281, 0.533, 17.055], [5.173, 6.448, 19.292], [3.163, 4.263, 16.806], [9.074, 0.624, 18.107], [9.552, 8.014, 23.642], [9.178, 7.87, 19.828], [3.194, 4.516, 23.818], [3.449, 7.978, 19.902], [7.453, 2.957, 20.268], [2.733, 9.786, 22.055], [4.617, 0.361, 17.42], [5.268, 3.234, 17.337], [1.876, 8.554, 15.157], [5.174, 9.718, 21.366], [0.827, 1.014, 24.716], [8.803, 1.279, 19.941], [6.999, 0.823, 16.185], [1.872, 4.287, 15.0], [9.784, 5.965, 19.12], [1.866, 2.761, 23.867], [0.826, 8.008, 24.714], [10.069, 3.214, 19.272], [3.555, 9.725, 18.669], [0.558, 8.216, 19.424], [0.17, 1.036, 20.516], [2.547, 2.733, 21.797], [6.002, 8.73, 12.865], [6.423, 1.063, 19.179], [3.3, 2.446, 15.852], [7.01, 9.926, 17.854], [6.54, 4.498, 16.318], [0.66, 5.186, 12.765], [10.156, 4.19, 17.403], [8.243, 1.412, 12.433], [7.636, 1.198, 14.278], [4.075, 8.739, 14.78], [9.786, 1.083, 14.805], [2.17, 6.816, 14.276], [2.968, 8.469, 17.131], [8.077, 4.015, 17.691], [8.711, 7.372, 15.975], [8.035, 9.733, 20.272], [3.631, 6.145, 17.96], [0.341, 2.694, 13.105], [3.929, 1.44, 11.859], [8.475, 4.607, 19.747], [5.086, 1.612, 15.896], [9.587, 5.54, 16.061], [2.835, 1.841, 13.354], [7.268, 5.734, 14.869]]}, "structure_after_r2SCAN": {"cell_angstrom": [10.5, 10.5, 30.0], "elements": "O O Si O Si Si Si O O O O Si O O O O O O O Si O Si O Si O Si Si O O Si O Si O O O O O Si O O Si O Si Si O O Si O O O O Si Si O O O Si O Si O O O O O O O O Si O Si Si O O O O O Hf O O Hf Hf Hf O O Hf O O O O O Hf O O Hf Hf Hf Hf O O O O O Hf O Hf O O O Hf O O O O O O O Hf Hf Hf Hf Hf O Hf Hf O O O O O O Hf O O Hf O O O Hf O O Hf O O O O O O Ce Sn O Sn O Sn O O O O O Ce O O O Sn Sn Sn O O O", "tags": "101011100100100101101010100100100100001110111010000001001110011101100010112121111111211222211212121111211221211222221111112121111111211112211111111111111111111111111111", "positions_angstrom": [[3.445, 1.159, 10.035], [4.858, 1.587, 7.753], [4.949, 6.82, 9.634], [4.294, 5.002, 6.831], [10.274, 3.904, 12.431], [2.178, 5.247, 13.692], [4.998, 9.528, 13.59], [9.667, 4.363, 6.236], [8.791, 8.791, 8.379], [4.996, 3.125, 11.529], [9.619, 6.216, 7.899], [8.195, 3.984, 6.856], [4.51, 5.724, 10.735], [8.882, 0.385, 5.284], [7.023, 5.058, 6.5], [8.442, 9.615, 13.996], [2.601, 3.229, 6.02], [3.2, 2.939, 18.587], [7.524, 2.672, 10.498], [2.325, 1.642, 6.121], [8.632, 8.015, 18.024], [7.65, 1.052, 6.13], [6.24, 5.12, 12.65], [9.894, 7.629, 8.635], [7.879, 8.258, 10.927], [5.708, 5.776, 7.088], [1.197, 8.036, 6.36], [1.855, 0.087, 15.508], [0.794, 8.129, 7.957], [0.125, 5.529, 6.805], [5.441, 8.168, 10.368], [8.999, 10.402, 8.385], [2.305, 1.253, 7.724], [6.721, 2.836, 14.924], [0.942, 1.291, 5.378], [7.701, 0.554, 7.682], [5.988, 5.991, 8.676], [3.509, 1.893, 8.63], [6.568, 0.095, 10.974], [8.582, 6.568, 12.687], [7.714, 5.297, 13.285], [0.524, 9.231, 5.507], [6.488, 8.956, 11.278], [4.817, 4.68, 11.953], [8.784, 4.083, 13.146], [8.339, 3.732, 8.453], [9.937, 9.846, 14.512], [3.242, 3.494, 8.64], [4.696, 9.592, 7.196], [5.389, 7.23, 6.426], [7.774, 2.646, 6.077], [4.857, 0.524, 6.495], [4.173, 8.086, 7.104], [8.016, 5.47, 10.454], [3.883, 7.493, 8.598], [3.593, 0.827, 5.512], [8.46, 3.935, 10.049], [4.014, 10.001, 12.4], [8.658, 6.859, 11.076], [1.544, 5.079, 7.465], [6.196, 0.616, 5.597], [9.913, 3.79, 10.822], [5.666, 0.461, 14.142], [9.998, 7.223, 10.222], [0.556, 6.672, 5.739], [8.987, 0.494, 9.911], [3.525, 4.826, 12.902], [10.387, 0.167, 5.864], [2.803, 8.039, 6.243], [2.924, 4.26, 7.235], [7.881, 1.146, 10.931], [10.269, 0.291, 7.475], [5.326, 2.547, 21.417], [8.655, 0.991, 21.943], [6.402, 4.394, 22.863], [5.043, 4.394, 19.831], [2.127, 6.14, 23.84], [5.357, 6.26, 21.398], [1.678, 4.982, 17.627], [1.905, 6.964, 18.184], [5.195, 2.395, 19.246], [5.118, 7.307, 16.398], [0.572, 8.914, 13.874], [8.86, 7.701, 21.833], [9.812, 0.891, 23.617], [4.848, 5.279, 15.744], [3.856, 0.863, 20.019], [6.4, 0.893, 22.87], [8.598, 2.641, 23.964], [3.457, 7.892, 23.801], [7.29, 6.146, 22.244], [6.49, 6.013, 17.549], [9.896, 9.408, 16.117], [2.128, 9.637, 23.843], [4.232, 7.946, 21.945], [7.291, 2.642, 22.245], [1.989, 1.879, 19.879], [8.596, 6.136, 23.96], [7.517, 6.116, 20.13], [0.728, 2.417, 16.617], [1.979, 0.252, 18.419], [0.98, 7.511, 16.544], [9.814, 4.392, 23.604], [5.536, 8.313, 18.298], [1.664, 2.093, 14.58], [3.453, 0.889, 23.79], [0.376, 2.633, 22.901], [6.836, 8.217, 16.014], [7.291, 9.643, 22.248], [8.827, 4.486, 21.824], [3.003, 6.079, 22.008], [8.596, 9.637, 23.97], [0.375, 6.139, 22.904], [0.374, 9.637, 22.913], [6.4, 7.893, 22.871], [1.088, 4.386, 24.677], [4.409, 4.461, 21.959], [4.438, 0.755, 22.054], [0.522, 0.442, 17.025], [5.403, 6.335, 19.27], [3.394, 4.163, 16.777], [9.324, 0.499, 18.093], [9.813, 7.892, 23.613], [9.451, 7.765, 19.8], [3.455, 4.393, 23.789], [3.696, 7.858, 19.887], [7.736, 2.851, 20.247], [2.988, 9.661, 22.034], [4.838, 0.29, 17.434], [5.52, 3.142, 17.336], [2.094, 8.473, 15.144], [5.431, 9.597, 21.336], [1.087, 0.892, 24.686], [9.07, 1.162, 19.919], [7.234, 0.726, 16.196], [2.062, 4.202, 14.984], [10.059, 5.86, 19.126], [2.126, 2.638, 23.838], [1.086, 7.886, 24.685], [10.354, 3.106, 19.234], [3.782, 9.629, 18.661], [0.816, 8.135, 19.402], [0.421, 0.924, 20.519], [2.802, 2.628, 21.774], [6.154, 8.682, 12.848], [6.656, 0.942, 19.197], [3.544, 2.367, 15.812], [7.241, 9.81, 17.855], [6.775, 4.412, 16.306], [0.82, 5.141, 12.768], [10.409, 4.096, 17.361], [8.381, 1.319, 12.44], [7.851, 1.08, 14.292], [4.28, 8.669, 14.785], [10.0, 0.987, 14.775], [2.382, 6.733, 14.267], [3.199, 8.376, 17.125], [8.34, 3.949, 17.666], [8.939, 7.282, 15.952], [8.297, 9.604, 20.254], [3.873, 6.044, 17.932], [0.492, 2.646, 13.075], [4.112, 1.393, 11.807], [8.754, 4.494, 19.722], [5.324, 1.53, 15.901], [9.833, 5.434, 16.018], [3.027, 1.845, 13.293], [7.484, 5.66, 14.865]]}, "run_times": ["melt and quench of 2 cells with the learned potential PET-MAD, 64 runs (168 atoms): 2,030 to 7,468 s each on 4 vCPUs (AMD EPYC, Intel Xeon).", "r²SCAN relaxation, 128 runs (168 atoms): 374 to 7,427 s each on 16 vCPUs (AMD EPYC, Intel Xeon).", "HSE06 single point, 3 runs (168 atoms): 549 to 1,929 s each on 16 vCPUs (AMD EPYC, Intel Xeon)."]}